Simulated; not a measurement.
{"conductor": "HfN (rock salt)", "boundary": "Σ83 (119)[1-10] symmetric tilt boundary", "disorientation_deg": 17.9, "series": ["The resistance of grain boundaries in HfN (rock salt): symmetric tilt about [1-10]", "The resistance of the Σ83 (119)[1-10] symmetric tilt boundary in cubic conductors"], "method": "Landauer transmission at zero bias between two semi-infinite perfect crystals, from plane-wave PAW DFT in our DFT code, in r²SCAN, PBEsol, LAK (the meta-GGA of Lebeda, Aschebrock and Kümmel) and PBEsol+SOC (with spin–orbit coupling), all on one structure. The junction's potential comes from a slab of 216 atoms, with about 15 Å or more of each crystal, k-points that span 57 Å or more, Fermi–Dirac occupations at 300 K and no search for lower electronic states. Each crystal's potential comes from a bulk run of its own. The plane waves fade out smoothly around 510 eV in r²SCAN, 480 eV in PBEsol, 570 eV in LAK and 480 eV in PBEsol+SOC. The conductance per area, G, is averaged over the electrons' energies at 300 K, with the atoms at rest, and is summed over 343 inequivalent k-points in r²SCAN, on a fixed mesh of 36×36. With G₁ and G₂ the perfect crystals' ballistic conductances, the specific resistance is 1/G − (1/G₁ + 1/G₂)/2, a formula that takes the arriving electrons' directions to be randomised. 1 fΩ m² is 10⁻¹⁵ Ω m². In r²SCAN, PBEsol, LAK and PBEsol+SOC we left out the program's second self-consistent run, at 300 K and on refined k-points.", "structure_found_by": "The clean boundary is flat, ordered and at 0 K. 1,871 trials on interatomic potentials, ranked by the learned potential PET-MAD, proposed its forms, at the crystal's own composition. r²SCAN relaxed the best in a periodic bicrystal, whose boundaries are about 13 Å apart, and this is the lowest that ended soundly, or the simplest that ties with it. It was then set between two perfect crystals at r²SCAN's lattice, which were held at the offset of that bicrystal's grains, and r²SCAN relaxed the 25 Å between them again, in a slab with about 7 Å or more of each.", "tests": "On 15 ordered grain boundaries in 11 conductors, 25 Å of each crystal in the slab changed the resistance by at most 0.5%. Relaxing a region about 10 Å thicker around each of those boundaries changed its resistance by at most 2%. As a second code, SIESTA with TBtrans repeated 200 of our smaller ordered boundaries in PBEsol, on the same structures and by the same formula. Of those, 95 had a guest, and 183 were drawn at random. It gave no result on 2 more. Our DFT code's whole resistance differed from SIESTA's by a median 1.3%, and by at most 20%.", "lab_check": "We found no usable measurement of the resistance of a boundary or fault in such a compound. On elemental metals' clean boundaries this method missed its lab check, as in earlier studies, since real polycrystals resisted up to several times as much.", "doubts": ["Some of these results are doubtful; see the notes after them."], "results": {"r²SCAN": {"specific_resistance_fOhm_m2": 1.67, "conductance_per_fOhm_m2": 0.3851, "perfect_crystal's_ballistic_conductance_per_fOhm_m2": 1.08, "percent_of_channels_reflected": 64.3, "change_in_the_resistance_on_every_other_k_point_percent": 0.9}, "PBEsol": {"specific_resistance_fOhm_m2": 1.6, "conductance_per_fOhm_m2": 0.3958, "perfect_crystal's_ballistic_conductance_per_fOhm_m2": 1.08, "percent_of_channels_reflected": 63.4, "change_in_the_resistance_on_every_other_k_point_percent": 0.9}, "LAK": {"specific_resistance_fOhm_m2": 1.7, "conductance_per_fOhm_m2": 0.3808, "perfect_crystal's_ballistic_conductance_per_fOhm_m2": 1.07, "percent_of_channels_reflected": 64.6, "change_in_the_resistance_on_every_other_k_point_percent": 0.9}, "PBEsol+SOC": {"specific_resistance_fOhm_m2": 1.64, "conductance_per_fOhm_m2": 0.3852, "perfect_crystal's_ballistic_conductance_per_fOhm_m2": 1.05, "percent_of_channels_reflected": 63.2, "change_in_the_resistance_on_every_other_k_point_percent": 0.4}}, "range_across_methods_as_percent_of_their_mean": 5.7, "resistivity_that_one_such_boundary_across_a_line_every_10_nm_would_add_uOhm_cm": {"r²SCAN": 16.7, "PBEsol": 16.0, "LAK": 17.0, "PBEsol+SOC": 16.4}, "copper_calculated_likewise": {"boundary": "Σ5 (210)[001] symmetric tilt boundary", "specific_resistance_fOhm_m2": {"r²SCAN": 0.142, "PBEsol": 0.14, "LAK": 0.146}, "this_boundary's_over_that": {"r²SCAN": 12, "PBEsol": 11, "LAK": 12}}, "the_boundary": {"about": "In r²SCAN, for the clean boundary in the periodic bicrystal. A bond joins unlike atoms within 2.83 Å. An atom is disturbed if its neighbours lie, as a root mean square, over a tenth of the shortest bond from their places in either grain. The grains are distorted even in their middles, so the bicrystal's two boundaries interact. ", "lattice_constants_A": [4.525, 4.525, 4.525], "energy_J_m2": 1.74, "excess_volume_A3_per_A2": 0.87, "repeat's_area_A2": 46.6, "the_boundary's_plane_is": "no mirror or glide plane", "disturbed_atoms_per_nm2": 47.2, "net_bonds_missing_per_nm2": 19.3, "shortest_distances_A": {"bicrystal": {"Hf–Hf": 2.99, "Hf–N": 2.06, "N–N": 3.02}, "bulk": {"Hf–Hf": 3.2, "Hf–N": 2.26, "N–N": 3.2}}}, "its_electrons": {"method": "r²SCAN", "percent_reflected_at_0.15_eV_below_the_Fermi_level_at_it_and_0.15_eV_above": [65, 64, 63], "least_and_most_Bader_charge_e": {"between_the_crystals": {"N": [-2.03, -1.82], "Hf": [1.38, 2.29]}, "in_the_lower_crystal": {"N": -2.02, "Hf": 2.03}}}, "structure": {"repeat_in_the_plane_A": [[3.1999, 0.0, 0.0], [1.5999, 14.5762, 0.0]], "lower_crystal": {"fills_the_heights_below_A": 0.395, "vectors_A": [[-3.1999, 0.0, 0.0], [1.5999, -14.5762, 0.0], [0.0, 3.1611, 0.4967]], "atoms_A": [["Hf", 3.2, 13.05, 6.231], ["N", 3.2, 15.86, 8.963]]}, "atoms_between_A": [["N", 1.6, 5.849, 0.52], ["Hf", 3.2, 7.432, 0.773], ["N", 1.6, 9.01, 1.0], ["Hf", 3.2, 10.585, 1.288], ["N", 1.6, 12.175, 1.491], ["Hf", 3.2, 13.743, 1.788], ["N", 3.2, 0.76, 1.984], ["Hf", 1.6, 2.338, 2.265], ["N", 3.2, 3.921, 2.501], ["Hf", 1.6, 5.503, 2.756], ["N", 3.2, 7.081, 3.008], ["Hf", 1.6, 8.666, 3.24], ["N", 3.2, 10.229, 3.56], ["Hf", 1.6, 11.813, 3.732], ["N", 3.2, 13.393, 4.011], ["Hf", 3.2, 0.402, 4.232], ["N", 1.6, 1.99, 4.479], ["Hf", 3.2, 3.572, 4.745], ["N", 1.6, 5.158, 4.964], ["Hf", 3.2, 6.734, 5.239], ["N", 1.6, 8.301, 5.484], ["Hf", 3.2, 9.866, 5.809], ["N", 1.6, 11.462, 6.001], ["Hf", 3.2, 13.034, 6.221], ["N", 3.2, 0.057, 6.475], ["Hf", 1.6, 1.66, 6.695], ["N", 3.2, 3.234, 6.993], ["Hf", 1.6, 4.825, 7.195], ["N", 3.2, 6.359, 7.53], ["Hf", 1.6, 7.91, 7.734], ["N", 3.2, 9.462, 8.074], ["Hf", 1.6, 11.055, 8.275], ["N", 3.2, 12.695, 8.418], ["Hf", 1.6, 14.285, 8.713], ["N", 1.6, 1.308, 8.959], ["Hf", 3.2, 2.928, 9.244], ["N", 1.6, 4.487, 9.417], ["Hf", 3.2, 5.956, 9.989], ["N", 1.6, 7.532, 10.003], ["Hf", 3.2, 9.071, 10.243], ["N", 1.6, 10.602, 10.576], ["Hf", 3.2, 12.241, 10.635], ["N", 1.6, 13.923, 10.792], ["Hf", 1.6, 1.02, 11.239], ["N", 3.2, 2.457, 11.29], ["N", 3.2, 5.806, 12.068], ["Hf", 1.6, 13.448, 12.871], ["Hf", 1.6, 10.351, 12.869], ["N", 3.2, 11.889, 12.867], ["Hf", 3.2, 3.748, 12.893], ["N", 3.2, 8.708, 12.987], ["Hf", 1.6, 6.893, 13.098], ["Hf", 1.6, 0.984, 14.529], ["N", 3.2, 2.385, 14.505], ["N", 1.6, 13.86, 14.958], ["Hf", 3.2, 12.194, 15.097], ["N", 1.6, 10.544, 15.18], ["Hf", 3.2, 8.919, 15.307], ["N", 1.6, 7.434, 15.655], ["Hf", 3.2, 5.845, 15.87], ["N", 1.6, 4.341, 16.406], ["Hf", 3.2, 2.833, 16.554], ["N", 1.6, 1.203, 16.817], ["Hf", 1.6, 14.17, 17.046], ["N", 3.2, 12.579, 17.309], ["Hf", 1.6, 10.956, 17.478], ["N", 3.2, 9.375, 17.632], ["Hf", 1.6, 7.831, 17.946], ["N", 3.2, 6.266, 18.161], ["Hf", 1.6, 4.731, 18.568], ["N", 3.2, 3.123, 18.796], ["Hf", 1.6, 1.54, 19.075], ["N", 1.6, 14.524, 19.284], ["Hf", 3.2, 12.92, 19.519], ["N", 1.6, 11.346, 19.734], ["Hf", 3.2, 9.766, 19.949], ["N", 1.6, 8.2, 20.215], ["Hf", 3.2, 6.633, 20.488], ["N", 1.6, 5.054, 20.796], ["Hf", 3.2, 3.472, 21.025], ["N", 1.6, 1.884, 21.273], ["Hf", 3.2, 0.294, 21.527], ["N", 3.2, 13.284, 21.74], ["Hf", 1.6, 11.697, 21.994], ["N", 3.2, 10.121, 22.2], ["Hf", 1.6, 8.555, 22.485], ["N", 3.2, 6.972, 22.721], ["Hf", 1.6, 5.403, 22.994], ["N", 3.2, 3.818, 23.258], ["Hf", 1.6, 2.227, 23.484], ["N", 3.2, 0.649, 23.768], ["Hf", 3.2, 13.633, 23.968], ["N", 1.6, 12.061, 24.24], ["Hf", 3.2, 10.476, 24.468], ["N", 1.6, 8.901, 24.734], ["Hf", 3.2, 7.328, 24.958]], "upper_crystal": {"fills_the_heights_above_A": 25.104, "vectors_A": [[3.1999, 0.0, 0.0], [-1.5999, 14.5762, 0.0], [0.0, -3.1611, 0.4967]], "atoms_A": [["Hf", 1.6, 1.527, 19.019], ["N", 1.6, -1.283, 21.751]]}}, "notes_on_the_results": {"doubts": ["The bicrystal in which it was searched was distorted even in its grains' middles, so thicker grains may have another form.", "In the transmission's longer slab r²SCAN leaves a force of 0.29 eV/Å on a relaxed atom."]}, "run_times": ["r²SCAN relaxation between two leads, in our DFT code (152 atoms): 1,227 s on 32 vCPUs (Intel Xeon).", "r²SCAN transmission in our DFT code (216 atoms): 222 s on one H100.", "PBEsol transmission in our DFT code (216 atoms): 185 s on one H100.", "LAK transmission in our DFT code (216 atoms): 229 s on one H100.", "transmission in our DFT code, with no result as it ran out of memory: 420 s on one H100.", "PBEsol+SOC transmission in our DFT code, in which at least one calculation stopped for want of memory: 553 s on 32 vCPUs (AMD EPYC).", "PBEsol+SOC transmission in our DFT code (216 atoms): 1,502 s on one H100."]}